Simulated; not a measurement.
{"material": "amorphous SiO₂/largely crystalline HfO₂ with an oxide layer of 50% Ca and 50% Pr", "family": "dipole layers between amorphous silica and largely crystalline hafnia", "design": {"dopant": "Pr", "codopant": "Ca", "share": 50}, "added_cations_1e14_per_cm2": {"Ca": 3.63, "Pr": 3.63}, "method": "Learned potentials made this structure. NEP89 quenched the two films, and PET-MAD relaxed them, and then, with every mass set to 25 u, melted the middle of the stack at 5000 K, held it at 3200 K for 4.5 ps, cooled it to 1400 K in 9 ps and then to 100 K, and relaxed it. r²SCAN in our DFT code at 500 eV (PAW, Γ point, dipole correction) then relaxed it for up to 12 steps, towards 0.12 eV/Å. Atoms tagged 0 stayed where the potentials put them, and those tagged 2 moved as one body. The undoped stacks' and crystalline oxides' values were calculated beforehand in our DFT code, with the same PAW files. A threshold shift is the vacuum step of a blank, which is the same stack with a layer of HfO₂, less this stack's. The learned potential is poor for open 4f shells, so it melted La in place of Pr, and only the DFT relaxation tells the two apart. There Pr is trivalent, with its 4f electrons held in the core, so their levels are left out of the gap.", "check_against_measurements": "This method missed its check: for six elements, differences between mean shifts were 0.32 V off, where 0.25 was allowed and predicting no change gives 0.44. That supports a large change's direction, and not its size. The other quantities are unchecked. No measured shift was compared for Ca. No measured shift was compared for Pr.", "limits": "There is no silicon channel, gate metal or fixed charge, and the layer was put at the interface by hand. The potentials have no explicit long-range electrostatics. PET-MAD's energies favour large dipoles more than r²SCAN's do, so it probably exaggerates differences between layers. The slab's free faces can set its gap. The melt's height is fixed by an assumed volume for each oxide, which the added thickness mostly repeats.", "note": "This is one small glass. Its step scatters from glass to glass by 0.6 to 1.2 V, depending on the layer, so only the mean of many is a prediction. A state's shares are as our DFT code divides it among the atoms, and another division would give other shares.", "caution": "Some of these results are doubtful; see the notes after them.", "zero_of_the_shifts": "The blank only adds HfO₂ to HfO₂, which should shift nothing, yet its vacuum step lies 0.26 ± 0.05 V from that of the stack with no layer, for an unknown cause. So the zero of these shifts is unsure by about that much, and those from the blank were mostly more negative than the measured ones.", "threshold_shift_of_all_cells_V": {"mean": -0.807, "standard_error": 0.086, "cells": 125, "mean_from_the_stack_with_no_layer": -0.549}, "r2SCAN": {"vacuum_step_hafnia_less_silica_eV": -0.172, "slab_gap_eV": 4.324, "highest_filled_state_shares": {"Si": 0.0, "O": 0.95, "Hf": 0.05, "Pr": 0.0, "Ca": 0.0}, "lowest_empty_state_shares": {"Si": 0.24, "O": 0.68, "Hf": 0.02, "Pr": 0.02, "Ca": 0.04}, "threshold_shift_V": -1.095, "largest_force_left_eV_per_angstrom": 0.116, "dopants": {"Ca": {"effective_coordination_number": 4.96, "oxygen_bond_angstrom": 2.338, "share_of_its_oxygens_on_Si": 0.88, "share_of_its_oxygens_on_Hf": 0.19}, "Pr": {"effective_coordination_number": 5.82, "oxygen_bond_angstrom": 2.411, "share_of_its_oxygens_on_Si": 0.4, "share_of_its_oxygens_on_Hf": 0.7}}, "Si_O_Si_bridges": 41, "oxygens_on_one_Si": 14, "O_O_bonds": 0}, "structure_from_the_learned_potentials": {"cell_angstrom": [10.5, 10.5, 29.0], "elements": "Si O Si O O O O O O Si O O Si O O O Si O O O Si O O O Si O O O O O Si O Si Si Si Si Si Si O O O O O Si Si O O O Si O O Si O Si Si O O Si O Si O O O O Si O O O O O Si O O O O Hf O O O O Hf O O Hf O Hf Hf O O O O O Hf O Hf O Hf O Hf Hf Hf O Hf O Hf O Hf O Hf O O Hf O O Hf O Hf O O O O O O Hf Hf Hf Hf O O O O Hf O O O O O O O O O Hf O O Pr Ca Pr Ca O Pr Ca O O O O O Ca O Pr O O O", "tags": "110101100111101110000000111110101111000111001001001010011001101110010001122221121222121211112112111212122211222112112211121112211222222211112212111111111111111111", "positions_angstrom": [[6.732, 6.204, 11.744], [8.352, 1.947, 13.003], [9.562, 9.841, 6.481], [9.599, 5.346, 14.675], [8.583, 8.67, 5.873], [0.329, 5.779, 10.384], [9.546, 3.506, 11.127], [3.155, 3.699, 8.036], [9.185, 4.072, 5.776], [2.448, 3.239, 12.743], [2.574, 10.392, 10.255], [0.959, 7.808, 15.572], [7.92, 7.874, 9.625], [2.905, 9.26, 7.769], [4.412, 8.639, 9.924], [5.387, 3.212, 9.681], [2.86, 9.062, 9.401], [1.441, 1.63, 7.472], [7.373, 2.01, 5.956], [2.531, 6.176, 7.486], [7.741, 3.559, 6.407], [5.068, 5.57, 7.766], [2.299, 7.861, 5.545], [6.284, 1.317, 8.227], [10.246, 8.755, 15.093], [1.291, 3.234, 9.79], [9.52, 7.956, 9.621], [5.903, 4.836, 11.623], [0.169, 10.088, 14.278], [8.574, 0.166, 7.498], [5.238, 10.352, 13.854], [7.752, 3.458, 8.063], [5.52, 8.719, 11.104], [6.809, 2.59, 9.106], [4.717, 4.287, 10.715], [8.842, 2.057, 11.467], [7.122, 0.737, 6.971], [2.515, 6.272, 5.868], [0.587, 4.054, 7.491], [9.448, 9.163, 16.482], [9.678, 0.702, 11.258], [3.783, 5.368, 9.935], [2.121, 0.061, 5.568], [1.067, 1.28, 5.903], [8.501, 6.462, 14.357], [4.037, 5.784, 5.391], [10.129, 0.573, 5.568], [1.749, 7.905, 9.697], [3.575, 5.255, 8.32], [0.416, 9.106, 6.993], [5.611, 7.364, 11.978], [7.108, 8.424, 6.572], [7.779, 6.157, 12.94], [5.492, 5.781, 6.205], [1.964, 9.177, 6.443], [7.066, 8.987, 10.549], [6.648, 9.85, 14.461], [1.657, 3.068, 8.208], [7.347, 8.009, 8.131], [0.448, 4.23, 10.818], [7.462, 6.464, 10.317], [6.373, 9.893, 6.412], [5.111, 1.48, 13.664], [2.24, 1.657, 12.726], [0.364, 7.445, 10.477], [0.985, 2.749, 5.194], [1.237, 5.369, 5.32], [7.562, 2.091, 10.418], [6.233, 7.219, 5.939], [6.572, 4.59, 5.879], [0.334, 4.105, 5.891], [0.304, 8.153, 11.886], [6.05, 4.386, 14.596], [2.343, 8.165, 21.986], [0.58, 3.231, 23.801], [4.092, 7.051, 22.273], [5.837, 5.644, 21.787], [5.786, 1.73, 18.21], [4.646, 4.113, 16.712], [7.596, 0.424, 23.738], [5.748, 0.196, 19.549], [4.088, 3.235, 23.799], [0.586, 0.422, 23.744], [4.085, 1.8, 22.274], [9.073, 8.0, 14.199], [0.592, 7.048, 22.279], [9.534, 5.503, 19.679], [7.583, 3.234, 23.797], [7.539, 1.527, 20.155], [2.898, 3.825, 14.192], [0.435, 9.628, 19.681], [7.429, 6.612, 15.604], [9.334, 4.384, 23.374], [3.926, 9.773, 14.572], [5.818, 5.72, 19.647], [2.33, 0.388, 21.789], [9.235, 0.212, 19.71], [2.514, 6.704, 18.009], [7.654, 2.588, 18.258], [2.334, 4.383, 23.374], [0.471, 2.846, 18.44], [5.835, 2.916, 21.979], [2.252, 0.175, 19.669], [4.084, 5.675, 23.74], [0.582, 1.798, 22.272], [4.098, 8.483, 23.801], [6.436, 4.994, 16.462], [2.471, 9.409, 17.878], [5.837, 4.385, 23.368], [7.591, 8.484, 23.799], [5.842, 8.168, 21.977], [4.001, 8.139, 18.453], [0.565, 1.578, 20.157], [9.335, 5.644, 21.793], [2.409, 5.396, 19.596], [9.113, 3.649, 19.088], [9.345, 9.636, 23.37], [9.345, 8.166, 21.986], [4.204, 4.338, 19.553], [6.724, 4.422, 18.483], [7.676, 6.512, 20.1], [0.596, 8.48, 23.806], [2.11, 1.485, 18.11], [3.876, 2.745, 18.152], [4.637, 3.064, 14.866], [7.587, 1.8, 22.268], [5.844, 9.633, 23.369], [0.622, 6.808, 20.15], [3.969, 1.554, 20.005], [5.839, 0.391, 21.787], [7.583, 5.676, 23.746], [7.591, 7.051, 22.273], [4.088, 0.424, 23.742], [2.333, 2.912, 21.989], [9.34, 0.39, 21.783], [2.328, 5.64, 21.791], [0.759, 4.288, 19.934], [7.613, 9.664, 19.096], [4.022, 9.506, 19.967], [4.094, 6.869, 20.122], [0.586, 5.673, 23.751], [2.343, 9.633, 23.374], [10.022, 5.944, 17.777], [9.334, 2.918, 21.981], [7.12, 8.805, 16.691], [8.506, 10.072, 12.957], [0.473, 8.036, 18.031], [1.042, 10.281, 11.985], [3.755, 3.431, 11.703], [2.31, 0.206, 15.837], [9.049, 3.122, 14.766], [5.298, 9.572, 17.79], [9.329, 1.339, 18.059], [3.851, 1.796, 16.229], [5.202, 9.929, 12.164], [1.262, 4.194, 12.236], [4.046, 1.198, 11.254], [5.62, 6.807, 17.854], [1.151, 5.22, 16.012], [7.596, 3.314, 16.395], [2.197, 4.032, 17.96], [0.229, 3.189, 16.394]]}, "structure_after_r2SCAN": {"cell_angstrom": [10.5, 10.5, 29.0], "elements": "Si O Si O O O O O O Si O O Si O O O Si O O O Si O O O Si O O O O O Si O Si Si Si Si Si Si O O O O O Si Si O O O Si O O Si O Si Si O O Si O Si O O O O Si O O O O O Si O O O O Hf O O O O Hf O O Hf O Hf Hf O O O O O Hf O Hf O Hf O Hf Hf Hf O Hf O Hf O Hf O Hf O O Hf O O Hf O Hf O O O O O O Hf Hf Hf Hf O O O O Hf O O O O O O O O O Hf O O Pr Ca Pr Ca O Pr Ca O O O O O Ca O Pr O O O", "tags": "110101100111101110000000111110101111000111001001001010011001101110010001122221121222121211112112111212122211222112112211121112211222222211112212111111111111111111", "positions_angstrom": [[6.844, 6.161, 11.654], [8.474, 1.866, 12.885], [9.562, 9.841, 6.481], [9.861, 5.345, 14.412], [8.583, 8.67, 5.873], [0.438, 5.8, 10.389], [9.514, 3.56, 11.008], [3.155, 3.699, 8.036], [9.185, 4.072, 5.776], [2.48, 3.239, 12.705], [2.76, 10.406, 10.233], [1.147, 7.768, 15.301], [8.037, 7.814, 9.559], [2.905, 9.26, 7.769], [4.56, 8.616, 9.833], [5.373, 3.211, 9.64], [2.992, 9.062, 9.394], [1.441, 1.63, 7.472], [7.373, 2.01, 5.956], [2.531, 6.176, 7.486], [7.741, 3.559, 6.407], [5.068, 5.57, 7.766], [2.299, 7.861, 5.545], [6.284, 1.317, 8.227], [10.433, 8.736, 14.878], [1.304, 3.234, 9.782], [9.632, 7.868, 9.422], [5.981, 4.817, 11.527], [0.366, 10.087, 14.092], [8.574, 0.166, 7.498], [5.417, 10.372, 13.717], [7.752, 3.458, 8.063], [5.674, 8.698, 11.017], [6.801, 2.594, 9.094], [4.742, 4.305, 10.68], [8.899, 2.062, 11.349], [7.122, 0.737, 6.971], [2.515, 6.272, 5.868], [0.587, 4.054, 7.491], [9.663, 9.129, 16.28], [9.796, 0.77, 11.036], [3.792, 5.388, 9.926], [2.121, 0.061, 5.568], [1.067, 1.28, 5.903], [8.736, 6.441, 14.163], [4.037, 5.784, 5.391], [10.129, 0.573, 5.568], [1.884, 7.907, 9.729], [3.575, 5.255, 8.32], [0.416, 9.106, 6.993], [5.742, 7.34, 11.889], [7.108, 8.424, 6.572], [7.954, 6.117, 12.782], [5.492, 5.781, 6.205], [1.964, 9.177, 6.443], [7.253, 8.937, 10.523], [6.828, 9.852, 14.311], [1.657, 3.068, 8.208], [7.347, 8.009, 8.131], [0.454, 4.239, 10.789], [7.566, 6.402, 10.214], [6.373, 9.893, 6.412], [5.292, 1.493, 13.459], [2.355, 1.651, 12.739], [0.435, 7.468, 10.395], [0.985, 2.749, 5.194], [1.237, 5.369, 5.32], [7.546, 2.076, 10.396], [6.233, 7.219, 5.939], [6.572, 4.59, 5.879], [0.334, 4.105, 5.891], [0.225, 8.289, 11.729], [6.065, 4.546, 14.337], [2.494, 8.101, 21.649], [0.731, 3.167, 23.464], [4.243, 6.987, 21.935], [5.988, 5.581, 21.45], [5.942, 1.681, 17.888], [4.795, 4.082, 16.473], [7.747, 0.36, 23.401], [5.907, 0.149, 19.222], [4.239, 3.171, 23.462], [0.737, 0.358, 23.406], [4.236, 1.736, 21.937], [9.242, 8.002, 13.992], [0.743, 6.984, 21.942], [9.686, 5.452, 19.347], [7.735, 3.17, 23.46], [7.696, 1.476, 19.81], [2.966, 3.904, 14.101], [0.582, 9.582, 19.35], [7.689, 6.575, 15.419], [9.485, 4.32, 23.037], [4.092, 9.771, 14.368], [5.964, 5.675, 19.337], [2.481, 0.324, 21.452], [9.393, 0.178, 19.369], [2.684, 6.636, 17.651], [7.801, 2.552, 17.913], [2.485, 4.319, 23.037], [0.62, 2.804, 18.122], [5.987, 2.852, 21.642], [2.397, 0.114, 19.348], [4.235, 5.611, 23.403], [0.733, 1.734, 21.935], [4.249, 8.419, 23.464], [6.566, 5.01, 16.207], [2.632, 9.363, 17.554], [5.988, 4.321, 23.031], [7.742, 8.42, 23.462], [5.993, 8.104, 21.64], [4.163, 8.102, 18.12], [0.706, 1.522, 19.823], [9.486, 5.58, 21.456], [2.558, 5.342, 19.281], [9.266, 3.613, 18.734], [9.496, 9.572, 23.033], [9.496, 8.102, 21.648], [4.356, 4.293, 19.257], [6.876, 4.365, 18.203], [7.825, 6.469, 19.767], [0.748, 8.417, 23.469], [2.255, 1.429, 17.794], [4.029, 2.688, 17.873], [4.767, 3.112, 14.643], [7.738, 1.736, 21.931], [5.996, 9.569, 23.032], [0.783, 6.757, 19.812], [4.122, 1.492, 19.681], [5.99, 0.327, 21.45], [7.734, 5.612, 23.409], [7.743, 6.987, 21.936], [4.239, 0.36, 23.405], [2.484, 2.848, 21.652], [9.491, 0.327, 21.445], [2.479, 5.576, 21.454], [0.9, 4.243, 19.624], [7.781, 9.61, 18.757], [4.173, 9.449, 19.648], [4.243, 6.827, 19.781], [0.737, 5.609, 23.414], [2.494, 9.57, 23.037], [10.208, 5.894, 17.454], [9.485, 2.854, 21.644], [7.322, 8.734, 16.452], [8.626, 9.984, 12.705], [0.686, 7.973, 17.745], [1.144, 10.356, 11.848], [3.777, 3.457, 11.665], [2.416, 0.224, 15.581], [9.293, 3.104, 14.557], [5.464, 9.52, 17.49], [9.474, 1.308, 17.71], [4.006, 1.789, 15.949], [5.399, 9.934, 12.032], [1.225, 4.108, 12.22], [4.233, 1.233, 11.246], [5.788, 6.757, 17.511], [1.386, 5.229, 15.775], [7.693, 3.302, 16.049], [2.358, 3.979, 17.674], [0.434, 3.125, 16.089]]}, "notes_on_the_results": {"known_limit": "Where our DFT code holds a lanthanide's 4f shell in the core, it uses pslibrary's PAW files with an added f projector. That projector was set by agreement with VASP, so a repeat in VASP isn't wholly independent. "}, "run_times": ["melt and quench of 2 cells with the learned potential PET-MAD, 64 runs (162 atoms): 2,072 to 5,404 s each on 4 vCPUs (AMD EPYC, Intel Xeon).", "r²SCAN relaxation in our DFT code, 126 runs (162 atoms): 146 to 1,388 s each on 16 vCPUs (AMD EPYC, Intel Xeon).", "HSE06 single point in our DFT code, 4 runs (162 atoms): 453 to 1,267 s each on 16 vCPUs (AMD EPYC, Intel Xeon)."]}